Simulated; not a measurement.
{"series": "Ions by the loss of F from WF₅₋ₙClₙ, in the gas", "what_changes": "the number of F ligands that Cl replaces, n", "about": "These values are gathered from the members' own records, and the series may have further members that aren't given here. A pair of members is compared in the methods that have both. The methods disagree on it if two put it in opposite orders, each by more than any stated margin, and it's otherwise too close to tell if one is within that margin. Signs are counted likewise. A percentage is null where the mean size is within the margin. Agreement between methods doesn't show that they're right.", "quantities": [{"quantity": "the threshold at 0 K of dissociative attachment, with the electron on what is lost, in eV", "methods_and_checks": ["A threshold is the least energy that an electron has to bring for the parts at rest, with no barrier or resonance calculated, and a negative one means that the step gives out energy. Single points in PySCF, in a triple-zeta basis with diffuse functions (quadruple zeta for CCSD(T)), on ωB97X-D3(BJ) structures, with a shared spin–orbit shift and, unless the value is vertical, zero-point energy. A member may never have been made. Each ion has the lowest form that any start reached. Other isomers weren't searched for, and may lie lower. Thresholds of attachment aren't checked against measurements."], "members": [{"member": "e⁻ + WF5 → WF4 + F⁻", "ωB97M-V": 1.25, "PBE0-D3(BJ)": 1.47, "r²SCAN-D4": 1.59, "B2GP-PLYP-D3(BJ)": 1.29, "CCSD(T)": 1.2}, {"member": "e⁻ + WF4Cl → WF3Cl + F⁻", "note": "The triplet of WF3Cl lies too close to its singlet to be sure of its spin.", "ωB97M-V": 1.45, "PBE0-D3(BJ)": 1.66, "r²SCAN-D4": 1.75, "B2GP-PLYP-D3(BJ)": 1.49, "CCSD(T)": 1.41}, {"member": "e⁻ + WF3Cl2 → WF2Cl2 + F⁻", "ωB97M-V": 1.42, "PBE0-D3(BJ)": 1.51, "r²SCAN-D4": 1.76, "B2GP-PLYP-D3(BJ)": 1.49, "CCSD(T)": 1.45}, {"member": "e⁻ + WF2Cl3 → WFCl3 + F⁻", "ωB97M-V": 1.18, "PBE0-D3(BJ)": 1.28, "r²SCAN-D4": 1.52, "B2GP-PLYP-D3(BJ)": 1.26, "CCSD(T)": 1.22}, {"member": "e⁻ + WFCl4 → WCl4 + F⁻", "ωB97M-V": 0.9, "PBE0-D3(BJ)": 1.01, "r²SCAN-D4": 1.21, "B2GP-PLYP-D3(BJ)": 0.99, "CCSD(T)": 0.95}], "agreement": {"margin": 0.05, "all methods": {"on_each_member's_sign": {"agree": 5, "disagree": 0}, "on_each_pair's_order": {"agree": 7, "disagree": 0, "too_close_to_tell": 3}}, "PBE0-D3(BJ) against ωB97M-V": {"on_each_member's_sign": {"agree": 5, "disagree": 0}, "on_each_pair's_order": {"agree": 8, "disagree": 0, "too_close_to_tell": 2}, "mean_difference": 0.146, "mean_absolute_difference_as_percent_of_the_mean_size": 11.8, "mean_absolute_difference_in_changes_between_members_as_percent_of_their_mean_size": 27.6}, "r²SCAN-D4 against ωB97M-V": {"on_each_member's_sign": {"agree": 5, "disagree": 0}, "on_each_pair's_order": {"agree": 9, "disagree": 0, "too_close_to_tell": 1}, "mean_difference": 0.326, "mean_absolute_difference_as_percent_of_the_mean_size": 26.3, "mean_absolute_difference_in_changes_between_members_as_percent_of_their_mean_size": 8.2}, "B2GP-PLYP-D3(BJ) against ωB97M-V": {"on_each_member's_sign": {"agree": 5, "disagree": 0}, "on_each_pair's_order": {"agree": 8, "disagree": 0, "too_close_to_tell": 2}, "mean_difference": 0.064, "mean_absolute_difference_as_percent_of_the_mean_size": 5.2, "mean_absolute_difference_in_changes_between_members_as_percent_of_their_mean_size": 10.4}, "CCSD(T) against ωB97M-V": {"on_each_member's_sign": {"agree": 5, "disagree": 0}, "on_each_pair's_order": {"agree": 8, "disagree": 0, "too_close_to_tell": 2}, "mean_difference": 0.006, "mean_absolute_difference_as_percent_of_the_mean_size": 3.4, "mean_absolute_difference_in_changes_between_members_as_percent_of_their_mean_size": 20.9}}}, {"quantity": "the threshold at 0 K of dissociative ionisation, in eV", "methods_and_checks": ["A threshold is the least energy that an electron has to bring for the parts at rest, with no barrier or resonance calculated, and a negative one means that the step gives out energy. Single points in PySCF, in a triple-zeta basis with diffuse functions (quadruple zeta for CCSD(T)), on ωB97X-D3(BJ) structures, with a shared spin–orbit shift and, unless the value is vertical, zero-point energy. A member may never have been made. Each ion has the lowest form that any start reached. Other isomers weren't searched for, and may lie lower. The check that follows covers only the members that are marked as within it. On 16 measured thresholds of dissociative ionisation (of halomethanes, three hydrides and three carbonyls), ωB97M-V is off by a mean of 0.25 eV (2.1%), which passes the limit of 3% that was set beforehand, as do its trends."], "members": [{"member": "e⁻ + WF5 → WF4⁺ + F + 2 e⁻", "ωB97M-V": 13.65, "PBE0-D3(BJ)": 13.5, "r²SCAN-D4": 13.57, "B2GP-PLYP-D3(BJ)": 13.6, "CCSD(T)": 13.64}, {"member": "e⁻ + WF4Cl → WF3Cl⁺ + F + 2 e⁻", "ωB97M-V": 13.41, "PBE0-D3(BJ)": 13.25, "r²SCAN-D4": 13.35, "B2GP-PLYP-D3(BJ)": 13.34, "CCSD(T)": 13.39}, {"member": "e⁻ + WF3Cl2 → WF2Cl2⁺ + F + 2 e⁻", "ωB97M-V": 13.06, "PBE0-D3(BJ)": 12.9, "r²SCAN-D4": 13.04, "B2GP-PLYP-D3(BJ)": 12.96, "CCSD(T)": 13.02}, {"member": "e⁻ + WF2Cl3 → WFCl3⁺ + F + 2 e⁻", "ωB97M-V": 12.83, "PBE0-D3(BJ)": 12.67, "r²SCAN-D4": 12.81, "B2GP-PLYP-D3(BJ)": 12.69, "CCSD(T)": 12.78}, {"member": "e⁻ + WFCl4 → WCl4⁺ + F + 2 e⁻", "ωB97M-V": 12.49, "PBE0-D3(BJ)": 12.32, "r²SCAN-D4": 12.46, "B2GP-PLYP-D3(BJ)": 12.32, "CCSD(T)": 12.42}], "agreement": {"margin": 0.05, "all methods": {"on_each_member's_sign": {"agree": 5, "disagree": 0}, "on_each_pair's_order": {"agree": 10, "disagree": 0}}, "PBE0-D3(BJ) against ωB97M-V": {"on_each_member's_sign": {"agree": 5, "disagree": 0}, "on_each_pair's_order": {"agree": 10, "disagree": 0}, "mean_difference": -0.16, "mean_absolute_difference_as_percent_of_the_mean_size": 1.2, "mean_absolute_difference_in_changes_between_members_as_percent_of_their_mean_size": 1.4}, "r²SCAN-D4 against ωB97M-V": {"on_each_member's_sign": {"agree": 5, "disagree": 0}, "on_each_pair's_order": {"agree": 10, "disagree": 0}, "mean_difference": -0.042, "mean_absolute_difference_as_percent_of_the_mean_size": 0.3, "mean_absolute_difference_in_changes_between_members_as_percent_of_their_mean_size": 5.5}, "B2GP-PLYP-D3(BJ) against ωB97M-V": {"on_each_member's_sign": {"agree": 5, "disagree": 0}, "on_each_pair's_order": {"agree": 10, "disagree": 0}, "mean_difference": -0.106, "mean_absolute_difference_as_percent_of_the_mean_size": 0.8, "mean_absolute_difference_in_changes_between_members_as_percent_of_their_mean_size": 10.7}, "CCSD(T) against ωB97M-V": {"on_each_member's_sign": {"agree": 5, "disagree": 0}, "on_each_pair's_order": {"agree": 10, "disagree": 0}, "mean_difference": -0.038, "mean_absolute_difference_as_percent_of_the_mean_size": 0.3, "mean_absolute_difference_in_changes_between_members_as_percent_of_their_mean_size": 5.2}}}, {"quantity": "the threshold at 0 K of dissociative attachment, with the electron on what remains, in eV", "methods_and_checks": ["A threshold is the least energy that an electron has to bring for the parts at rest, with no barrier or resonance calculated, and a negative one means that the step gives out energy. Single points in PySCF, in a triple-zeta basis with diffuse functions (quadruple zeta for CCSD(T)), on ωB97X-D3(BJ) structures, with a shared spin–orbit shift and, unless the value is vertical, zero-point energy. A member may never have been made. Each ion has the lowest form that any start reached. Other isomers weren't searched for, and may lie lower. Thresholds of attachment aren't checked against measurements."], "members": [{"member": "e⁻ + WF5 → WF4⁻ + F", "ωB97M-V": 2.55, "PBE0-D3(BJ)": 2.71, "r²SCAN-D4": 2.96, "B2GP-PLYP-D3(BJ)": 2.65, "CCSD(T)": 2.49}, {"member": "e⁻ + WF4Cl → WF3Cl⁻ + F", "ωB97M-V": 2.4, "PBE0-D3(BJ)": 2.6, "r²SCAN-D4": 2.91, "B2GP-PLYP-D3(BJ)": 2.52, "CCSD(T)": 2.35}, {"member": "e⁻ + WF3Cl2 → WF2Cl2⁻ + F", "ωB97M-V": 2.14, "PBE0-D3(BJ)": 2.38, "r²SCAN-D4": 2.72, "B2GP-PLYP-D3(BJ)": 2.31, "CCSD(T)": 2.13}, {"member": "e⁻ + WF2Cl3 → WFCl3⁻ + F", "ωB97M-V": 2.21, "PBE0-D3(BJ)": 2.31, "r²SCAN-D4": 2.72, "B2GP-PLYP-D3(BJ)": 2.44, "CCSD(T)": 2.23}, {"member": "e⁻ + WFCl4 → WCl4⁻ + F", "ωB97M-V": 1.94, "PBE0-D3(BJ)": 2.1, "r²SCAN-D4": 2.53, "B2GP-PLYP-D3(BJ)": 2.25, "CCSD(T)": 2.03}], "agreement": {"margin": 0.05, "all methods": {"on_each_member's_sign": {"agree": 5, "disagree": 0}, "on_each_pair's_order": {"agree": 8, "disagree": 1, "too_close_to_tell": 1}}, "PBE0-D3(BJ) against ωB97M-V": {"on_each_member's_sign": {"agree": 5, "disagree": 0}, "on_each_pair's_order": {"agree": 9, "disagree": 1}, "mean_difference": 0.172, "mean_absolute_difference_as_percent_of_the_mean_size": 7.7, "mean_absolute_difference_in_changes_between_members_as_percent_of_their_mean_size": 21.6}, "r²SCAN-D4 against ωB97M-V": {"on_each_member's_sign": {"agree": 5, "disagree": 0}, "on_each_pair's_order": {"agree": 8, "disagree": 0, "too_close_to_tell": 2}, "mean_difference": 0.52, "mean_absolute_difference_as_percent_of_the_mean_size": 23.1, "mean_absolute_difference_in_changes_between_members_as_percent_of_their_mean_size": 29.1}, "B2GP-PLYP-D3(BJ) against ωB97M-V": {"on_each_member's_sign": {"agree": 5, "disagree": 0}, "on_each_pair's_order": {"agree": 10, "disagree": 0}, "mean_difference": 0.186, "mean_absolute_difference_as_percent_of_the_mean_size": 8.3, "mean_absolute_difference_in_changes_between_members_as_percent_of_their_mean_size": 35.8}, "CCSD(T) against ωB97M-V": {"on_each_member's_sign": {"agree": 5, "disagree": 0}, "on_each_pair's_order": {"agree": 10, "disagree": 0}, "mean_difference": -0.002, "mean_absolute_difference_as_percent_of_the_mean_size": 2.0, "mean_absolute_difference_in_changes_between_members_as_percent_of_their_mean_size": 25.0}}}]}